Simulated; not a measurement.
{"formula": "Ba3CuSb2O9", "space_group": "Cmc2_1", "property": "refractive index and optical absorption", "method": {"name": "r²SCAN by independent particles, moved to HSE06's gap, without excitons, local fields, phonons or spin–orbit coupling", "program": "dft", "known_error": "We have no test on magnets, and in our tests on 54 other crystals with direct gaps over 1.2 eV, it missed the refractive index measured below the gap by 3% on average."}, "notes": ["The onsets share the error of HSE06's gap. In our tests on nine magnetic oxides of copper, HSE06's gap was always wider than the measured one, by 1.4 eV on average.", "The remaining notes are on the crystal's structure and ground state.", "r²SCAN can choose the wrong magnetic order, or give one to a crystal that really has none."], "caution": "Some of these results are doubtful; see the notes after them.", "structure": {"cell": {"a": 5.776, "b": 10.133, "c": 14.414}, "sites": [["Ba", "4a", 0, 0.0069, 0], ["Ba", "4a", 0, 0.321, 0.332], ["Ba", "4a", 0, 0.3397, 0.6371], ["Cu", "4a", 0, 0.3271, 0.0968], ["Sb", "4a", 0, 0.014, 0.7443], ["Sb", "4a", 0, 0.3494, 0.9078], ["O", "4a", 0, 0.1379, 0.1638], ["O", "4a", 0, 0.1698, 0.8365], ["O", "4a", 0, 0.4858, 0.4768], ["O", "8b", 0.2276, 0.2743, 0.9953], ["O", "8b", 0.2464, 0.0803, 0.3248], ["O", "8b", 0.2467, 0.0996, 0.6737]], "relaxed_in": "r²SCAN", "starting_structure": "a calculated one from the Materials Project"}, "values": {"refractive_index_at_long_wavelengths": 2.04, "electronic_permittivity": 4.17, "refractive_index_at_589_nm": 2.15, "refractive_index_at_589_nm_by_polarisation": {"along a": 2.14, "along b": 2.17, "along c": 2.13}, "birefringence_at_long_wavelengths": 0.022, "birefringence_at_589_nm": 0.05, "abbe_number": null, "onset_of_direct_absorption_at_1_per_μm_eV": 2.45, "onset_above_band_gap_eV": 0.24, "onset_of_direct_absorption_at_10_per_μm_eV": 3.27, "direct_absorption_at_589_nm_per_μm": 0, "efficiency_of_an_ideal_solar_cell_0.5_μm_thick_by_direct_absorption_percent": 13.7}, "ground_state": {"method": "r²SCAN", "program": "dft", "energy_above_hull_meV_per_atom": 0, "magnetic_order": "antiferromagnetic"}, "notes_on_the_results": {"notes": ["Every transition is moved up by 1.44 eV, which makes the least direct gap 2.21 eV, as in HSE06. That is also its band gap.", "The transition across r²SCAN's least direct gap is weak: its Kane energy 2|p|²/m is 0.10 eV, as a mean over polarisations (0.00 along a, 0.24 along b and 0.05 along c). That is summed over the 2 transitions within about 0.03 eV of the lowest. The first transition at that point whose mean Kane energy is 1 eV or more lies 2.24 eV higher.", "Some polarisation reaches 1 per μm at 2.28 eV, and at 2.51 eV all of them do, a spread of 0.23 eV. By axis, it is first reached at 2.51 eV along a, 2.29 eV along b and 2.51 eV along c.", "Up to 9 eV, the mean ε₂, smoothed by 0.1 eV, has peaks of 0.76 at 2.6 eV, 1.1 at 3.3 eV and 1.8 at 5.0 eV.", "The mean index rises by 0.1209 from 656 to 486 nm, for an Abbe number of 9.5, which doesn't count, since the crystal absorbs at or near those wavelengths.", "Sunlight (AM1.5G) offers 10.4 mA/cm² above the band gap of 2.21 eV, of which a film 500 nm thick on a mirror, with no reflection at its front, absorbs 7.8. With only the radiative loss of a perfect absorber with that gap, a film's efficiency would be 13.7%. That is as uncertain as the absorption near the edge.", "The shift exceeds the gap that it corrects, so the strength of the absorption near the edge is uncertain. Where that absorption is strong, the index is uncertain too, even at long wavelengths. In a magnet one shift for all transitions is crude, and those within an ion's own shell, which colour many such crystals, are missing. If p, d or f levels of Sb form a band edge, spin–orbit coupling mixes them, which can brighten a weak or forbidden transition, though not one that parity forbids, and can shrink the spread between polarisations.", "The order of its spins splits polarisations that the given structure makes alike, so the spread of the onsets is unsure, and the birefringence may owe something to that order.", "The remaining notes are on the crystal's structure and ground state.", "The crystal's relaxation began in space group P6_3mc with 30 atoms in the primitive cell, and didn't keep that symmetry.", "Without a U, the gap in r²SCAN of a compound with moments on an open d shell can be several times too narrow."]}, "run_times": {"this_property": ["HSE06 single point with band energies (60 atoms, 8 k-points, bands at 4 k-points, spin-polarised): 2.8 min on 32 vCPUs (AMD EPYC).", "r²SCAN single point with independent-particle optics (60 atoms, 48 k-points, 24-point k-mesh for the optics, 505 bands, k·p interpolation between the k-points, spin-polarised): 5.9 min on 16 vCPUs (AMD EPYC).", "r²SCAN single point with independent-particle optics (60 atoms, 48 k-points, 1 k-point for the optics, 136 empty bands, spin-polarised): 5.7 min on 16 vCPUs (AMD EPYC).", "Together these used 4.6 vCPU-hours."]}}